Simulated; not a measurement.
{"formula": "FeTe", "space_group": "Aem2", "property": "the elastic constants, and the bulk, shear and Young's moduli, in a hybrid", "method": {"name": "small strains in a hybrid, starting from the crystal as relaxed in r²SCAN0", "program": "dft", "run_in": "r²SCAN0", "as_run": ["The DFT code strained the relaxed crystal in r²SCAN0. Its stresses aren't corrected for its coarse k-mesh, since we make no such correction for a magnetic insulator."], "by_quantity": ["bulk modulus: r²SCAN0, Hill's mean"], "in_general": "The crystal is strained slightly along each independent direction, in the hybrid that relaxed it and its own magnetic order. Each cell's atoms are relaxed on a coarse k-mesh, and r²SCAN's change of stress on a fine one corrects for that, except in a magnetic or correlated insulator, or where a strain nearly closes r²SCAN's gap. The moduli are Hill's means at 0 K. The DFT code relaxes the crystal and each strained cell's atoms, and gives the stresses. Our own scripts combine them and fit the constants.", "caveats": ["Real crystals have extra Fe between the layers, as in Fe₁.₀₅Te. It is left out here."]}, "notes": ["The DFT code strained the relaxed crystal in r²SCAN0. Its stresses aren't corrected for its coarse k-mesh, since we make no such correction for a magnetic insulator."], "caution": "Some of these results are doubtful; see the notes after them.", "structure": {"cell": {"a": 6.458, "b": 6.26, "c": 5.898}, "sites": [["Fe", "4a", 0, 0, 0], ["Te", "4c", 0.2536, 0.25, 0.2403]], "relaxed_in": "r²SCAN0", "starting_structure": "a calculated one from the Materials Project"}, "values": {"bulk_modulus_in_GPa": 12, "shear_modulus_in_GPa": 9, "Young's_modulus_in_GPa": 22}, "notes_on_the_results": {"notes": ["Elastic constants in GPa (atoms relaxed under strains of about 1%, x along a and y in the plane of a and b): C₁₁ = 10.8, C₁₂ = 4.0, C₁₃ = 5.9, C₂₂ = 48.0, C₂₃ = 8.7, C₃₃ = 29.3, C₄₄ = 20.3, C₅₅ = 7.1, C₆₆ = 5.0.", "A polycrystal, by Hill's mean: bulk modulus 11.7 GPa, shear modulus 9.4 GPa, Young's modulus 22.2 GPa, Poisson's ratio 0.18. The crystal is so anisotropic that the mean is only a rough guide, since Reuss's and Voigt's bounds put the bulk modulus between 9.4 and 13.9 GPa and the shear modulus between 7.7 and 11.1 GPa."], "on_the_method": {"caveats": ["Its layers, chains or molecules are all but unbound in this functional, so its volume probably depends on where the relaxation stopped."]}}, "run_times": {"this_calculation": ["r²SCAN0 relaxation in a fixed cell for the elastic constants, 7 runs (8 atoms, 32 k-points, spin-polarised): from 7.5 min (3 steps) to 54 min (5 steps) on 16 vCPUs, summing to 2.7 h."]}}